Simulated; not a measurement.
{"formula": "EuAgIn", "space_group": "Imm2", "property": "magnetic ground state among collinear orders", "method": {"name": "r²SCAN", "program": "dft", "known_error": "On compounds whose moments are Eu's in our tests, it told rightly whether a magnet has a net moment or is an antiferromagnet in 40 of 65, gave a net moment to 25 of the 51 antiferromagnets, and gave moments to all 6 that have no magnetic order. Its competing phases and elements may have used any of our builds. Put on one zero, their energies agreed within 0.13 meV per atom in nine of ten, but about one magnetic run in fifty ended in another state."}, "notes": ["The moments are spins alone, and a site's is that within a sphere whose radius is about 0.4 of its atom's shortest bond.", "A label such as Eu1 counts that element's sites, in the structure's order.", "r²SCAN puts Eu's filled 4f levels too high, which narrows the gap of a compound of divalent Eu or closes it, and its volume can be 5% too small.", "r²SCAN can choose the wrong magnetic order in a metal."], "caution": "Some of these results are doubtful; see the notes after them.", "values": {"magnetic_order": "antiferromagnetic", "kind_of_order_is_decided_in_this_method": true, "net_moment_μB_per_formula_unit": 0.0, "site_moments_μB": {"Eu1": [6.88, -6.88], "Eu2": [6.88, -6.88]}, "list_of_orders": [{"order": "the ground state's order (spins opposed in none of the Eu1–Eu2 pairs at 3.95 Å and all at 4.14 Å)", "energy_meV_per_magnetic_atom": -10.2}, {"order": "spins opposed in half of the Eu1–Eu2 pairs at 3.95 Å and half at 4.14 Å", "energy_meV_per_magnetic_atom": -9.9}, {"order": "spins opposed in none of the Eu1–Eu2 pairs at 3.95 Å and half at 4.14 Å", "energy_meV_per_magnetic_atom": -9.3}, {"order": "spins opposed in half of the Eu1–Eu2 pairs at 3.95 Å and none at 4.14 Å", "energy_meV_per_magnetic_atom": -6.9}, {"order": "spins opposed in all of the Eu1–Eu2 pairs at 3.95 Å and all at 4.14 Å", "energy_meV_per_magnetic_atom": -5.2}, {"order": "parallel spins", "energy_meV_per_magnetic_atom": 0}]}, "structure": {"cell": {"a": 4.909, "b": 7.75, "c": 8.244}, "sites": [["Eu", "2a", 0, 0, 0], ["Eu", "2b", 0, 0.5, 0.0955], ["Ag", "4d", 0, 0.2006, 0.3822], ["In", "4d", 0, 0.3072, 0.7116]], "relaxed_in": "r²SCAN", "starting_structure": "a calculated one from the Open Quantum Materials Database"}, "ground_state": {"method": "r²SCAN", "program": "dft", "energy_above_hull_meV_per_atom": 0}, "notes_on_the_results": {"notes": ["By their coarse meshes of k-points, the list's energies can be several meV off.", "Spins are parallel out to 3.95 Å, and opposed in all of the Eu1–Eu2 pairs at 4.14 Å and in none of the Eu1–Eu1 pairs at 4.91 Å. The spins form alternating (100) layers, 2.5 Å apart.", "This is the lowest state found from nine collinear starts. The list's distances and energies, per Eu, are from rougher runs with fewer k-points, on the structure relaxed from parallel spins. With the full k-points, and relaxed only where that promised a gain, this state lies 10.1 meV per Eu below parallel spins. Relaxing this order promised next to no gain, so its structure is the one to which the parallel start relaxed. The list leaves out further states, from −4.2 up."]}}